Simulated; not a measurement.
{"formula": "LaRh2B2", "space_group": "Fddd", "property": "Bader charges", "method": {"name": "r²SCAN, with Bader's analysis of the density", "program": "our DFT code", "known_error": "In our tests on over 100 crystals, our DFT code's and VASP's mean charges of an element differed by 0.01 e in the median, and by about 0.3 e at most, in perchlorates, where our DFT code's match a calculation with all the electrons."}, "notes": ["A Bader charge is not an oxidation state: in a salt it's usually smaller, and in an alloy it also counts how the atoms share the space.", "Our own script averages the atoms' charges, and gives any maximum of the density on a bond between two like atoms of a non-metal or metalloid to those atoms.", "Electrons between the atoms, as in an electride, count as an atom's unless the density has a maximum there."], "values": {"mean_charges_e": {"La": 1.63, "Rh": -0.63, "B": -0.19}, "mean_basin_volumes_Å3": {"La": 20.5, "Rh": 17.6, "B": 9.8}}, "structure": {"origin_choice": 2, "cell": {"a": 6.193, "b": 9.349, "c": 10.434}, "sites": [["La", "8a", 0.125, 0.125, 0.125], ["Rh", "16g", 0.125, 0.125, 0.4932], ["B", "16f", 0.125, 0.4483, 0.125]], "relaxed_in": "r²SCAN", "starting_structure": "a calculated one, made by putting other elements into a structure from the Materials Project or the Crystallography Open Database and relaxing it with the learned potential PET-OMat"}, "ground_state": {"method": "r²SCAN", "program": "our DFT code", "energy_above_hull_meV_per_atom": 0, "magnetic_order": "none"}, "run_times": {"this_property": ["Our DFT code, r²SCAN single point with Bader charges (10 atoms, 576 k-points): 45 s on 4 vCPUs (AMD EPYC)."]}}